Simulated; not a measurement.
{"property": "core-level binding energies and their shifts (XPS)", "surface": "amorphous InGaZnO₄ with 6.9 OH per nm²", "species": "Hf(NEtMe)4 (tetrakis(ethylmethylamido)hafnium), adsorbed whole. Its Hf is bonded to 1 O of the surface; 1 of its N is bonded to 1 Ga of the surface. It accepts 1 hydrogen bond.", "structure_from": "r²SCAN+rVV10 in our DFT code relaxed it, after a search with a learned potential. It's the lowest structure found in which the adsorbate stays whole, but the search also met a lower product of a reaction. In that functional it lies at -2.59 eV from the clean slab and the free adsorbate.", "series": ["Core levels after adsorption of compounds of Hf on amorphous InGaZnO₄ with 6.9 OH per nm², changing the ligands", "Core levels after adsorption of Hf(NEtMe)4 on hydroxylated amorphous oxides, changing the oxide"], "slab": "The slab was cut from a glass that the learned potential PET-MAD-S 1.6 quenched from the melt, and that r²SCAN+rVV10 relaxed to zero stress. Its lower part is held, and carries three split water molecules. That potential placed the water, and annealed the slab, and r²SCAN+rVV10 then chose among several forms. The cell holds 2 copies of that patch, and the counts and areas in its description are for one. Here its cell has 110 O, 24 Zn, 24 In, 24 Ga, 60 H, Hf, 12 C and 4 N in all, on 2.33 nm², which makes 0.43 of the added species per nm². This is one patch of 1.2 nm² of one glass, whose sites differ from each other and from other patches'. The clean face is metastable, as a rearranged form of a slab of 105 atoms lies about 0.4 eV lower in r²SCAN+rVV10.", "definition": "A binding energy is the energy that takes one electron out of that atom's core shell, with the other electrons relaxed and the nuclei held, as in the main line of an X-ray photoelectron spectrum (XPS). It counts from the clean face's vacuum level, with the substrate's own lines held where they are on the clean face, as spectra are aligned in practice. A measured spectrum counts from the sample's Fermi level, and so lies several eV lower, so it's the distances between the lines here, the substrate's included, that compare with one. A shift is this line less the other, so that a positive one is a higher binding energy. Its initial-state part is the change in the depth of the shell's Kohn–Sham level without a hole, and its final-state part is the rest, which is negative where the hole is better screened. Satellites, multiplets and vibrations are left out.", "method": "Plane-wave PAW DFT in VASP 6.6.1, in r²SCAN, HSE06 and PBEsol, all on that one structure, with a cutoff of 450 eV, real-space projectors, Gaussian smearing of 0.05 eV, the Γ point, and the Coulomb kernel cut off across the vacuum. The PAW files are O, Zn, In_d, Ga_d, H, Hf_sv_GW, C and N_GW. Each energy is the difference of two self-consistent total energies, with and without the hole (ΔSCF). The hole is spherical and has no spin, and the rest of the core is frozen. The runs have no spin. The electron leaves the slab. Our own classical correction turns the thin slab, with a hole in every cell, into a thick solid with one hole. It treats the hole as a charge in a layered dielectric (after Komsa and Pasquarello, Phys. Rev. Lett. 110, 095505, 2013), whose permittivity is the slab's own answer to a field in r²SCAN. With a hole the bands' fillings are held, with few or no empty bands, so VASP's warnings of too few bands and of their order are expected. The energy is minimised until a step gains under 3 meV, or for at most 16 steps (twice, if those still gain over 30), in PBEsol from the ground state's orbitals, and then in each other functional from the last one's. That aims at the state which grows out of the ground state, though where the hole pulls an empty level down, electrons can drift into it. Charges are Bader's, from critic2, and count the hole's own. They're only a rough guide to a shift, since a hole makes its atom's basin swell, and the border between two atoms of one element moves easily. So a species' gain of Bader electrons overstates what the hole draws from the slab, most of all where its atom is bonded to the surface. A bond here is a distance within about 0.4 Å of the sum of two covalent radii.", "scale": "The calculation gives only differences, so each functional is made to match one measured line of each element, which no shift depends on: Hf 4f7/2 at 14.2 eV from the Fermi level in hafnium (as given by the X-Ray Data Booklet), with HSE06 made to match r²SCAN on HfCl4 gas instead; N 1s at 405.52 eV in NH3 gas (as given by Jana and Herbert, 2023); C 1s at 290.84 eV in CH4 gas (as given by Wang and Chong, 2025); O 1s at 539.9 eV in H2O gas (as given by Ozaki et al., 2016); Ga 2p3/2 at 1116.4 eV from the Fermi level in gallium (as given by the X-Ray Data Booklet), with HSE06 made to match r²SCAN on GaMe3 gas instead; In 3d5/2 at 443.9 eV from the Fermi level in indium (as given by the X-Ray Data Booklet), with HSE06 made to match r²SCAN on InMe3 gas instead; Zn 2p3/2 at 1021.8 eV from the Fermi level in zinc (as given by the X-Ray Data Booklet), with HSE06 made to match r²SCAN on ZnMe2 gas instead. ", "known_errors": "Our lab check was on OH, water and small molecules on oxides, half of them on TiO₂. r²SCAN missed 14 measured shifts between two lines of one element in one sample by 0.30 eV on average, or 11% of their mean size (HSE06 by 0.31 eV and PBEsol by 0.29 eV), and by 1.1 at most, and had the right sign in 14 of the 14 of 0.2 eV or more. It missed 4 distances between lines of unlike elements by 0.34 eV on average, or 0.16% (HSE06 by 0.26 eV and PBEsol by 0.53 eV), and by 0.5 at most. That met our own marks. It had no case like this one, with such a species on this sort of substrate, so these values' errors may be larger. A transition metal's own line in a compound is less sure: r²SCAN missed 6 measured shifts of Ti, Cr, Fe and Co between gases by 0.45 eV on average, or 18% (HSE06 by 0.30 eV). The scale of Hf, Ga, In and Zn is set in a metallic crystal, and carries over to other materials less well. On such scales r²SCAN's binding energies of gases were off from measurements by -0.1 to +0.1 eV for Sn, -1.2 to -0.3 eV for Ti, -1.1 to -0.3 eV for Cr, +0.3 to +0.4 eV for Fe and +0.2 to +0.9 eV for Co (at most 0.3%), and no other element was tested. A distance between such a line and another element's has that error too, and shifts between like compounds should be surer. On the molecules by which we chose the PAW files, r²SCAN's shifts differed on average from those of all-electron PySCF, whose whole core relaxes, by 0.04 eV for Hf (2%; 3 molecules; 0.25 eV in the final-state part alone), 0.04 eV for N (1%; 8 molecules; 0.02 eV in the final-state part alone), 0.05 eV for C (1%; 10 molecules; 0.03 eV in the final-state part alone), 0.03 eV for O (2%; 8 molecules; 0.05 eV in the final-state part alone), 0.04 eV for Ga (2%; 4 molecules; 0.29 eV in the final-state part alone), 0.04 eV for In (2%; 3 molecules; 0.08 eV in the final-state part alone) and 0.14 eV for Zn (6%; 3 molecules; 0.29 eV in the final-state part alone). In tests on a few insulators and semiconductors, a line moved by 0.03 eV on average and 0.16 at most with the holes twice as far apart, at the same coverage (21 holes, in PBEsol); by 0.03 eV on average and 0.10 at most with a thicker slab (9 holes, in PBEsol); by 0.01 eV on average and 0.08 at most with a finer k-mesh (15 holes, in PBEsol); by 0.03 eV on average and 0.13 at most with a cutoff of 600 eV and exact projectors (9 holes, in r²SCAN). Between our thin slabs of one compound, the distance of the substrate's own lines from each other varies by up to about 0.4 eV (0.7 in SrTiO₃). No shift of a surface species from a free molecule was checked against measurements, and such a one also has the error of the face's vacuum level. The lines are for this coverage, and include the field of the species in the other cells. In three PBEsol tests outside metals, a quarter of the coverage moved a line by 0.14 to 0.37 eV, or 14 to 27% of the species' change to the vacuum level. A line also depends on its structure: bonds 0.02 Å shorter moved one molecule's Hf 4f by 0.22 eV.", "substrate": {"about": "Its own lines are of a hole on one atom near the clean slab's middle, which is only 5 Å under its outermost atoms, moved by their initial-state shifts to the mean of that element's atoms there.", "binding_energy_eV": {"In 3d5/2": {"r²SCAN": 448.97, "HSE06": 449.05, "PBEsol": 448.82}, "Ga 2p3/2": {"r²SCAN": 1121.72, "HSE06": 1121.84, "PBEsol": 1121.49}, "Zn 2p3/2": {"r²SCAN": 1025.85, "HSE06": 1025.97, "PBEsol": 1025.75}, "O 1s": {"r²SCAN": 534.55, "HSE06": 534.54, "PBEsol": 534.64}}, "standard_deviation_of_those_atoms'_levels_in_r²SCAN_eV": {"In": 0.35, "Ga": 0.36, "Zn": 0.21, "O": 0.43}, "electronic_permittivity_in_the_slab's_middle_in_r²SCAN": 4.0, "change_of_the_vacuum_level_from_the_clean_face's_in_r²SCAN_eV": -0.26}, "lines": [{"line": "Hf 4f7/2", "atom": "Hf1", "which_is": "Hf in Hf(NEtMe)4, bonded to 4 N, and to O of the surface", "atoms_like_it_with_itself": 1, "bond_lengths_ang": {"N": [2.01, 2.08, 2.09, 2.27], "surface O": [2.19]}, "height_over_the_clean_face's_outermost_heavy_atom_ang": 1.1, "binding_energy_eV": {"r²SCAN": 20.21, "HSE06": 20.23, "PBEsol": 19.85}, "shifts": [{"from": "free Hf(NEtMe)4's Hf bonded to 4 N", "eV": {"r²SCAN": 0.07, "HSE06": 0.11, "PBEsol": -0.01}, "initial-state_part_in_r²SCAN_eV": 0.87, "final-state_part_in_r²SCAN_eV": -0.8}], "in_r²SCAN": {"bader_charge_without_and_with_the_hole_e": [2.4, 2.39], "species'_gain_of_bader_electrons_with_the_hole": 0.18, "correction_for_the_hole's_images_already_included_eV": 1.85}}, {"line": "N 1s", "atom": "N2", "which_is": "N in Hf(NEtMe)4, bonded to 2 C and Hf, and to Ga of the surface", "atoms_like_it_with_itself": 1, "bond_lengths_ang": {"C": [1.48, 1.48], "Hf": [2.27], "surface Ga": [2.0]}, "height_over_the_clean_face's_outermost_heavy_atom_ang": 1.2, "binding_energy_eV": {"r²SCAN": 403.28, "HSE06": 403.41, "PBEsol": 403.4}, "shifts": [{"from": "free Hf(NEtMe)4's N bonded to 2 C and Hf", "eV": {"r²SCAN": 0.51, "HSE06": 0.59, "PBEsol": 0.45}, "initial-state_part_in_r²SCAN_eV": 1.34, "final-state_part_in_r²SCAN_eV": -0.83}], "in_r²SCAN": {"bader_charge_without_and_with_the_hole_e": [-1.28, -1.2], "species'_gain_of_bader_electrons_with_the_hole": 0.23, "correction_for_the_hole's_images_already_included_eV": 1.83}}, {"line": "C 1s", "atom": "C3", "which_is": "C in Hf(NEtMe)4, bonded to 3 H and N", "atoms_like_it_with_itself": 2, "bond_lengths_ang": {"H": [1.09, 1.1, 1.1], "N": [1.46]}, "height_over_the_clean_face's_outermost_heavy_atom_ang": 0.0, "binding_energy_eV": {"r²SCAN": 289.84, "HSE06": 289.89, "PBEsol": 289.75}, "shifts": [{"from": "free Hf(NEtMe)4's C bonded to 3 H and N (the mean of 4 such atoms, at 290.79 eV in r²SCAN, which lie from 290.73 to 290.92)", "eV": {"r²SCAN": -0.94, "HSE06": -0.92, "PBEsol": -1.01}, "initial-state_part_in_r²SCAN_eV": 0.04, "final-state_part_in_r²SCAN_eV": -0.98}], "in_r²SCAN": {"bader_charge_without_and_with_the_hole_e": [0.31, -0.76], "species'_gain_of_bader_electrons_with_the_hole": 0.09, "correction_for_the_hole's_images_already_included_eV": 1.76}}, {"line": "C 1s", "atom": "C4", "which_is": "C in Hf(NEtMe)4, bonded to 3 H and N", "atoms_like_it_with_itself": 2, "bond_lengths_ang": {"H": [1.09, 1.09, 1.1], "N": [1.48]}, "height_over_the_clean_face's_outermost_heavy_atom_ang": 1.5, "binding_energy_eV": {"r²SCAN": 290.48, "HSE06": 290.54, "PBEsol": 290.38}, "shifts": [{"from": "free Hf(NEtMe)4's C bonded to 3 H and N (the mean of 4 such atoms, at 290.79 eV in r²SCAN, which lie from 290.73 to 290.92)", "eV": {"r²SCAN": -0.31, "HSE06": -0.27, "PBEsol": -0.38}, "initial-state_part_in_r²SCAN_eV": 0.61, "final-state_part_in_r²SCAN_eV": -0.92}], "in_r²SCAN": {"bader_charge_without_and_with_the_hole_e": [0.29, -0.81], "species'_gain_of_bader_electrons_with_the_hole": 0.14, "range_of_the_like_atoms'_initial-state_shifts_from_this_one_eV": [0.0, 0.05], "correction_for_the_hole's_images_already_included_eV": 1.84}}, {"line": "N 1s", "atom": "N5", "which_is": "N in Hf(NEtMe)4, bonded to 2 C and Hf", "atoms_like_it_with_itself": 1, "bond_lengths_ang": {"C": [1.45, 1.45], "Hf": [2.08]}, "height_over_the_clean_face's_outermost_heavy_atom_ang": 3.2, "binding_energy_eV": {"r²SCAN": 402.21, "HSE06": 402.27, "PBEsol": 402.37}, "shifts": [{"from": "free Hf(NEtMe)4's N bonded to 2 C and Hf", "eV": {"r²SCAN": -0.55, "HSE06": -0.54, "PBEsol": -0.57}, "initial-state_part_in_r²SCAN_eV": 0.13, "final-state_part_in_r²SCAN_eV": -0.68}], "in_r²SCAN": {"bader_charge_without_and_with_the_hole_e": [-1.28, -1.2], "species'_gain_of_bader_electrons_with_the_hole": 0.13, "correction_for_the_hole's_images_already_included_eV": 1.98}}, {"line": "N 1s", "atom": "N6", "which_is": "N in Hf(NEtMe)4, bonded to 2 C and Hf", "atoms_like_it_with_itself": 2, "bond_lengths_ang": {"C": [1.45, 1.45], "Hf": [2.01]}, "height_over_the_clean_face's_outermost_heavy_atom_ang": 0.9, "binding_energy_eV": {"r²SCAN": 402.55, "HSE06": 402.62, "PBEsol": 402.66}, "shifts": [{"from": "free Hf(NEtMe)4's N bonded to 2 C and Hf", "eV": {"r²SCAN": -0.2, "HSE06": -0.18, "PBEsol": -0.27}, "initial-state_part_in_r²SCAN_eV": 0.61, "final-state_part_in_r²SCAN_eV": -0.81}], "in_r²SCAN": {"bader_charge_without_and_with_the_hole_e": [-1.28, -1.19], "species'_gain_of_bader_electrons_with_the_hole": 0.11, "range_of_the_like_atoms'_initial-state_shifts_from_this_one_eV": [0.0, 0.05], "correction_for_the_hole's_images_already_included_eV": 1.82}}, {"line": "C 1s", "atom": "C7", "which_is": "C in Hf(NEtMe)4, bonded to 2 H, N and C", "atoms_like_it_with_itself": 4, "bond_lengths_ang": {"H": [1.1, 1.1], "N": [1.48], "C": [1.52]}, "height_over_the_clean_face's_outermost_heavy_atom_ang": 1.7, "binding_energy_eV": {"r²SCAN": 290.24, "HSE06": 290.3, "PBEsol": 290.2}, "shifts": [{"from": "free Hf(NEtMe)4's C bonded to 2 H, N and C", "eV": {"r²SCAN": -0.58, "HSE06": -0.56, "PBEsol": -0.64}, "initial-state_part_in_r²SCAN_eV": 0.37, "final-state_part_in_r²SCAN_eV": -0.95}], "in_r²SCAN": {"bader_charge_without_and_with_the_hole_e": [0.42, -0.73], "species'_gain_of_bader_electrons_with_the_hole": 0.1, "range_of_the_like_atoms'_initial-state_shifts_from_this_one_eV": [-0.04, 0.26], "correction_for_the_hole's_images_already_included_eV": 1.86}}, {"line": "C 1s", "atom": "C8", "which_is": "C in Hf(NEtMe)4, bonded to 3 H and C", "atoms_like_it_with_itself": 4, "bond_lengths_ang": {"H": [1.09, 1.09, 1.09], "C": [1.53]}, "height_over_the_clean_face's_outermost_heavy_atom_ang": 5.0, "binding_energy_eV": {"r²SCAN": 289.8, "HSE06": 289.84, "PBEsol": 289.79}, "shifts": [{"from": "free Hf(NEtMe)4's C bonded to 3 H and C", "eV": {"r²SCAN": -0.3, "HSE06": -0.27, "PBEsol": -0.32}, "initial-state_part_in_r²SCAN_eV": 0.36, "final-state_part_in_r²SCAN_eV": -0.66}], "in_r²SCAN": {"bader_charge_without_and_with_the_hole_e": [0.02, -1.08], "species'_gain_of_bader_electrons_with_the_hole": 0.11, "range_of_the_like_atoms'_initial-state_shifts_from_this_one_eV": [-0.08, 0.17], "correction_for_the_hole's_images_already_included_eV": 2.11}}, {"line": "O 1s", "atom": "O9", "which_is": "surface O bonded to H and Ga, and to Hf of the species", "atoms_like_it_with_itself": 1, "bond_lengths_ang": {"H": [0.96], "Ga": [1.98], "species Hf": [2.19]}, "height_over_the_clean_face's_outermost_heavy_atom_ang": -0.9, "binding_energy_eV": {"r²SCAN": 536.24, "HSE06": 536.25, "PBEsol": 536.17}, "shifts": [{"from": "the substrate's own line", "eV": {"r²SCAN": 1.69, "HSE06": 1.71, "PBEsol": 1.52}, "initial-state_part_in_r²SCAN_eV": 0.54, "final-state_part_in_r²SCAN_eV": 1.15}], "in_r²SCAN": {"bader_charge_without_and_with_the_hole_e": [-1.35, -0.84], "correction_for_the_hole's_images_already_included_eV": 1.71}}, {"line": "Ga 2p3/2", "atom": "Ga10", "which_is": "surface Ga bonded to 4 O, and to N of the species", "atoms_like_it_with_itself": 1, "bond_lengths_ang": {"O": [1.87, 1.91, 1.97, 1.98], "species N": [2.0]}, "height_over_the_clean_face's_outermost_heavy_atom_ang": -0.8, "binding_energy_eV": {"r²SCAN": 1121.77, "HSE06": 1121.91, "PBEsol": 1121.56}, "shifts": [{"from": "the substrate's own line", "eV": {"r²SCAN": 0.05, "HSE06": 0.07, "PBEsol": 0.07}, "initial-state_part_in_r²SCAN_eV": -0.19, "final-state_part_in_r²SCAN_eV": 0.24}], "in_r²SCAN": {"bader_charge_without_and_with_the_hole_e": [1.89, 2.26], "correction_for_the_hole's_images_already_included_eV": 1.7}}], "agreement_of_the_functionals": {"shifts_whose_sign_they_agree_on": 8, "shifts_whose_sign_they_disagree_on": 0, "other_shifts_within_0.1_eV_of_zero_in_one_or_more": 2, "their_mean_span": "0.09 eV, or 17% of the shifts' mean size"}, "clean_face's_top_atoms'_binding_energies_in_r²SCAN_eV": ["O bonded to H, Ga and In, 2.7 Å deep: 535.99", "O bonded to H, Ga and In, 0.3 Å deep: 537.20", "Ga bonded to 4 O, 2.0 Å deep: 1121.90", "Ga bonded to 4 O, 2.5 Å deep: 1122.23", "O bonded to H and Ga, 0.0 Å deep: 536.09", "O bonded to H and Ga, 0.4 Å deep: 536.46", "O bonded to H and 2 Zn, 1.8 Å deep: 536.45", "O bonded to H, In and Zn, 0.5 Å deep: 535.83", "Ga bonded to 5 O, 1.8 Å deep: 1122.26"], "structure": {"about": "In Å, with z along the outward normal. The atoms with lines are numbered, and the rest of the species and the slab's nearest atoms follow.", "cell_ang": [[15.487, 0.0, 0.0], [-0.102, 15.035, 0.0], [0.0, 0.0, 28.0]], "atoms": ["Hf1 0.00 0.00 0.00", "N2 2.26 -0.10 0.04", "C3 -0.95 2.79 -1.12", "C4 2.56 1.31 0.33", "N5 -0.05 0.10 2.07", "N6 -0.98 -1.75 -0.22", "C7 -2.42 1.78 0.58", "C8 1.23 1.32 3.88", "O9 0.82 0.35 -2.00", "Ga10 2.64 -0.42 -1.89", "C 4.37 -0.72 1.32", "C 2.91 -1.00 1.03", "H 4.97 -0.76 0.41", "H 4.51 0.25 1.80", "H 4.76 -1.48 2.00", "H 2.33 -0.95 1.96", "H 2.82 -2.02 0.65", "H 1.91 1.98 -0.25", "H 2.42 1.53 1.39", "H 3.58 1.60 0.06", "C 0.14 1.34 2.82", "C -0.35 -1.01 2.96", "H 2.19 1.00 3.47", "H 0.98 0.65 4.71", "H 1.36 2.32 4.31", "H -0.81 1.61 3.32", "H 0.34 2.14 2.11", "H 0.49 -1.28 3.62", "H -0.60 -1.90 2.38", "H -1.21 -0.78 3.61", "C -2.47 3.13 1.28", "N -1.30 1.59 -0.37", "H -1.54 3.35 1.81", "H -3.28 3.13 2.02", "H -2.66 3.95 0.58", "H -2.37 0.98 1.33", "H -3.38 1.64 0.06", "H -0.21 2.54 -1.88", "H -0.52 3.58 -0.49", "H -1.82 3.22 -1.62", "C -3.07 -2.67 0.79", "C -2.40 -1.98 -0.40", "C -0.18 -2.95 -0.18", "H -4.15 -2.72 0.65", "H -2.89 -2.10 1.71", "H -2.70 -3.69 0.94", "H -2.89 -1.02 -0.57", "H -2.55 -2.57 -1.32", "H -0.37 -3.60 -1.05", "H -0.36 -3.56 0.72", "H 0.89 -2.72 -0.20", "H 0.47 0.50 -2.88", "H -2.34 0.95 -1.67", "O 3.65 0.92 -2.70", "O 2.13 -1.92 -2.96", "O 4.27 -1.51 -1.73", "H -4.39 -3.82 -1.03", "H 3.40 -3.92 -0.62", "H -1.50 4.84 -3.38", "H -4.74 3.72 -0.71", "H 5.96 1.61 -0.55", "O -2.99 0.67 -2.39", "H 0.80 4.85 -2.16", "O 0.61 -4.37 -3.23", "O -4.35 3.36 -1.51", "O 2.74 3.83 -1.80", "Zn -1.01 -5.31 -2.96", "O -2.35 4.74 -3.85", "Zn 5.38 -0.13 -2.35", "O -2.49 -4.23 -3.59", "O 0.27 5.12 -2.93", "H -1.99 -5.92 -0.65", "O -4.94 -4.39 -1.58", "Ga -4.03 4.61 -2.95", "Ga 0.55 -2.52 -3.62"]}, "run_times": ["the ground state of a slab in VASP, in PBEsol and then r²SCAN and then HSE06, with its answer to a field (259 atoms): 18,664 s on 16 vCPUs (Intel Xeon).", "a core hole of a slab in VASP, in PBEsol and then r²SCAN and then HSE06, 10 runs (259 atoms): 9,875 to 20,921 s each on 16 vCPUs (AMD EPYC, Intel Xeon)."]}